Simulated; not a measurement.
{"step": "Al(CH3)F2* → AlF2* + CH3*", "face": "Rh(211)", "about": "Part of a network of reactions for the thermal atomic layer deposition of Rh on itself. The slab was cut from the crystal at rev-vdW-DF2's lattice (a = 3.811 Å), and is 8.4 Å thick, with its lowest 50% of atoms held. It has (111) terraces three atoms wide, between (100) steps. In rev-vdW-DF2's tests of this slab with Cl, CO and an adatom, a finer k-mesh than the energies' moved an energy of adsorption by up to 0.02 eV (1.3%), a wider cell (where the site was the same) by 0.006 eV (0.4%), and more held layers by 0.03 eV (1.7%), where the percentages are of those energies' mean size. The clean slab has no moment in rev-vdW-DF2, but r²SCAN+rVV10 has a magnetic state that is 2 meV an atom lower, which isn't used.", "method": "Plane-wave PAW DFT in our DFT code. rev-vdW-DF2 made the structures and vibrations, from starts that learned potentials proposed, and r²SCAN+rVV10, optB88-vdW and RPBE are single points on those structures. optB88-vdW is close kin to rev-vdW-DF2, so their agreement shows little, and RPBE has no dispersion, so it binds large fragments too weakly. A star marks what is adsorbed. Each fragment is alone in its cell on a clean face, where a film that grows is crowded and rough. Energies are electronic, with no zero-point energy unless they say so. The slab is Rh72, with its lowest 36 atoms held, in a cell of 1.07 nm² by 25 Å, with a dipole correction. Its k-mesh is 2×2 shifted for structures and 3×3 for energies, which are extrapolated from a Gaussian smearing of 0.2 eV. Each energy had a search for lower electronic states. rev-vdW-DF2's also tested for a magnet, and the other methods have spin only where it found one. Wavenumbers are with the slab held still, so by the reduced mass the stretch of a bond to one of its atoms is too low, by up to about half where that atom is much the lighter. Reactants and products are each at their lowest found, and apart, from runs that aren't among those timed here. Free molecules and solids were relaxed in rev-vdW-DF2 too, in cells and meshes of their own, and each method has one cutoff for them and the slab. Atoms count as bonded within 1.22 times the sum of their covalent radii plus 0.1 Å, and hollows of different stacking aren't told apart.", "search": "The learned potential PET-MAD began 18 scans and 40 guesses with the bonds half made, and refined the lowest, which it also tried at 24 other places. Another learned potential climbed from 32 copies of the lowest tops. DFT tried 3 of the lowest paths, and a lower one may exist. Moves between sites and conformers are taken to be faster than the step. One calculator jumped between all these structures, which is the likely cause of any warning on its trajectory's energy.", "known_errors": ["Against 15 barriers of small molecules on Ru, Rh, Ir and NiAl, derived from measurements (three are those of functionals that match molecular beams, one of them RPBE), the mean absolute error was 0.41 eV (46% of the mean size) in rev-vdW-DF2, 0.50 (55%) in r²SCAN+rVV10, 0.35 (39%) in optB88-vdW and 0.16 (18%) in RPBE. On average rev-vdW-DF2 put the 7 from the gas 0.56 eV (77%) too low, the 5 splittings on the surface 0.29 eV (31%) too low and the 3 recombinations 0.28 eV (22%) too high. In rev-vdW-DF2, 29 differences between them of over 0.2 eV (0.87 on average) were 58% off, and 86% had the right sign. So rev-vdW-DF2 missed our pass mark (0.2 eV and 25%, with differences under 50% off and 85% right in sign). RPBE met it. Trends between faces are barely tested. No measured case had a halogen, a precursor or a large ligand, or was on Mo or a silicide.", "In all 26 whole reactions that were checked against tabulated enthalpies (of metal halides, carbonyls and RuO₄), all four methods put the way from the gaseous precursor to the film too far uphill, by a mean 1.6 to 1.9 eV a molecule (47% to 57% of the mean size). Their spread doesn't show this error, and how it's shared among the steps is unknown.", "A random 162 steps were searched again on PET-MAD alone, about three times as hard and from another seed. In rev-vdW-DF2 its top was over 0.1 eV lower (about 14% of a typical barrier) in 24, and that much higher in 11. Only 10 of the lower ones were converged saddles that lead to the products, and those were at most 0.5 eV lower.", "As a test of the program alone, VASP made r²SCAN+rVV10 single points on the same structures for 1099 steps of smaller fragments without spin. Its barriers differed from our DFT code's by a mean 0.004 eV (0.6% of their mean size), and by at most 0.03."], "outcome": "The top is a saddle that was converged on DFT's forces, with a negative curvature along its mode. DFT relaxations from its two sides gave the structures before and after it. Those could stop at 0.05 eV/Å, so either may be a shelf and no true minimum.", "top_above_the_reactants_eV": {"rev-vdW-DF2": 0.0, "r²SCAN+rVV10": 0.01, "optB88-vdW": 0.01, "RPBE": 0.01, "range": "0.01 eV, of values near zero (0.01 eV without RPBE)"}, "top_above_the_free_molecule_eV": {"rev-vdW-DF2": -1.86, "r²SCAN+rVV10": -2.29, "optB88-vdW": -1.85, "RPBE": -1.02, "range": "1.27 eV, 72% of their mean size (0.44 eV without RPBE)", "signs": "agree"}, "reaction_energy_eV": {"rev-vdW-DF2": -0.54, "r²SCAN+rVV10": -0.59, "optB88-vdW": -0.48, "RPBE": -0.39, "range": "0.20 eV, 40% of their mean size (0.11 eV without RPBE)", "signs": "agree"}, "rates": {"about": "By transition-state theory, at kT/h over the highest in free energy of the top and the two sides, with no tunnelling, diffusion or count of equivalent paths. Where two fragments meet, a constant is per site, and is to be multiplied by both coverages. The adsorbate's atoms vibrate harmonically on a rigid slab, with imaginary modes and those under 50 cm⁻¹ raised to that, which understates the entropy of what is loosely bound.", "°C": [200, 300, 400], "forward": {"rev-vdW-DF2_zero_point_change_to_the_top_eV": -0.02, "rev-vdW-DF2_prefactor_over_the_top_at_300_°C_per_s": "2.3e+12", "log10_rate_constant_per_s": {"rev-vdW-DF2": [12.5, 12.4, 12.4], "r²SCAN+rVV10": [12.4, 12.4, 12.4], "optB88-vdW": [12.4, 12.4, 12.4], "RPBE": [12.4, 12.4, 12.4], "range": [0.1, 0.0, 0.0], "range_without_RPBE": [0.1, 0.0, 0.0]}}, "backward": {"rev-vdW-DF2_zero_point_change_to_the_top_eV": 0.03, "rev-vdW-DF2_prefactor_over_the_top_at_300_°C_per_s": "2.2e+12", "log10_rate_constant_per_s": {"rev-vdW-DF2": [6.2, 7.3, 8.1], "r²SCAN+rVV10": [5.7, 6.8, 7.6], "optB88-vdW": [6.9, 7.8, 8.5], "RPBE": [7.8, 8.6, 9.1], "range": [2.1, 1.8, 1.5], "range_without_RPBE": [1.2, 1.0, 0.9]}}, "from_the_gas": {"about": "Of an ideal gas that is trapped at every collision, and then either leaves or takes this step, on 15 sites a nm².", "collisions_per_site_and_s_at_10_Pa": [9000.0, 8200.0, 7600.0], "log10_chance_per_collision": {"rev-vdW-DF2": [0.0, 0.0, 0.0], "r²SCAN+rVV10": [0.0, 0.0, 0.0], "optB88-vdW": [0.0, 0.0, 0.0], "RPBE": [0.0, 0.0, 0.0], "range": [0.0, 0.0, 0.0], "range_without_RPBE": [0.0, 0.0, 0.0]}}}, "in_rev-vdW-DF2": {"apart": {"Al(CH3)F2*": "Al to 3 Rh; C to 1 Rh; F to 1 Rh", "AlF2*": "Al to 5 Rh; F to 1 Rh", "CH3*": "C to 2 Rh; H to 1 Rh"}, "along_the_path": {"before": {"eV_against_the_top_on_the_structures_mesh": 0.0, "parting_Al1–C2_Å": 2.37, "bonded": "Al to 3 Rh; C to 1 Rh; F to 1 Rh"}, "top": {"eV_against_the_top_on_the_structures_mesh": 0.0, "parting_Al1–C2_Å": 2.46, "bonded": "Al to 3 Rh; C to 1 Rh; F to 1 Rh"}, "after": {"eV_against_the_top_on_the_structures_mesh": -0.12, "parting_Al1–C2_Å": 3.07, "bonded": "Al to 3 Rh; C to 2 Rh; H to 1 Rh; F to 1 Rh"}}, "at_the_top": {"bonds_to_the_slab_Å": {"Al1–Rh(s)": [2.45, 2.53, 2.83], "C2–Rh(s)": [2.11], "F7–Rh(s)": [2.37]}, "own_bonds_Å": {"Al1–C2": 2.46, "C2–H3": 1.1, "C2–H4": 1.11, "C2–H5": 1.11, "Al1–F6": 1.67, "Al1–F7": 1.73}, "bader_charge_e": 0.38, "bader_charges_e": {"Al1": 2.33, "C2": -0.31, "H3": 0.05, "H4": 0.01, "H5": 0.01, "F6": -0.87, "F7": -0.83}, "work_function_eV": {"clean": 5.15, "with_it": 5.56}, "d_band_centre_of_the_bonded_atoms_when_clean_eV": -1.69, "largest_move_of_a_slab_atom_Å": 0.09, "wavenumbers_cm-1": "52i 58 67 108 118 126 160 187 196 304 439 622 640 707 812 1203 1357 1373 2787 2893 3001", "structure_Å": "Al1 0.00 0.00 1.70; C2 -0.02 2.43 2.08; H3 0.98 2.85 2.29; H4 -0.33 1.81 2.95; H5 -0.76 3.26 2.07; F6 -1.16 -0.51 2.78; F7 1.61 -0.22 2.29; Rh(s) -0.17 -0.77 -0.70; Rh(s) 0.12 1.82 0.06; Rh(s) 2.30 0.06 0.04"}}, "notes": ["No barrier was sought between the gas and its adsorbed state."], "run_times": ["a search for a fragment's poses with the learned potential PET-MAD (79 atoms): 1,555 s on 16 vCPUs (Intel Xeon).", "a search for a step's saddles with the learned potential PET-MAD (79 atoms): 1,902 s on 16 vCPUs (Intel Xeon).", "rev-vdW-DF2 search for a saddle and its ends in our DFT code, with the learned potential PET-MAD choosing the steps, 2 runs (79 atoms): 641 to 988 s each on 16 vCPUs (AMD EPYC, Intel Xeon).", "rev-vdW-DF2 relaxation of a slab in our DFT code (72 atoms): 34 s on 16 vCPUs (AMD EPYC).", "rev-vdW-DF2 single point on a slab in our DFT code, with a search for lower electronic states, 3 runs (72 to 79 atoms): 25 to 913 s each on 16 vCPUs (AMD EPYC, Intel Xeon).", "r²SCAN+rVV10 single point on a slab in our DFT code, with a search for lower electronic states, 2 runs (72 to 79 atoms): 122 to 182 s each on 16 vCPUs (AMD EPYC).", "optB88-vdW single point on a slab in our DFT code, with a search for lower electronic states, 2 runs (72 to 79 atoms): 38 to 251 s each on 16 vCPUs (AMD EPYC, Intel Xeon).", "RPBE single point on a slab in our DFT code, with a search for lower electronic states, 2 runs (72 to 79 atoms): 29 to 80 s each on 16 vCPUs (AMD EPYC, Intel Xeon).", "searches for saddles and their ends with a learned potential, and not DFT (79 atoms): 11 s on one shared H100.", "rev-vdW-DF2 force constants of an adsorbate by finite differences in our DFT code, 2 runs (79 atoms): 312 to 736 s each on 16 vCPUs (AMD EPYC, Intel Xeon)."]}